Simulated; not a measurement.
{"formula": "YbAu2", "space_group": "I4/mmm", "property": "altermagnetism and spin splitting", "method": {"name": "r²SCAN", "program": "dft", "known_error": "Its classing of a given order agreed with a second analysis for all 137 antiferromagnets in our tests, so it is as sure as the calculated order and structure."}, "notes": ["In the calculated order, spins are opposed in half of the Yb–Yb pairs at 3.72 Å and in half at 5.23 Å. The real crystal's pattern can be another.", "The values leave out spin–orbit coupling.", "The remaining notes are on the crystal's structure and ground state.", "r²SCAN binds trivalent Yb too weakly, by about 0.6 eV for each Yb atom beyond its usual error, and divalent YbCl₂ by 0.4, in our tests against measurement. It also puts Yb's filled 4f levels too high, which narrows the gap of a compound of divalent Yb or closes it."], "caution": "The crystal's structure or ground state is in some doubt; see the notes after the results.", "structure": {"cell": {"a": 3.718, "c": 9.036}, "sites": [["Yb", "2a", 0, 0, 0], ["Au", "4e", 0, 0, 0.3342]], "relaxed_in": "r²SCAN", "starting_structure": "a measured one from the Crystallography Open Database"}, "values": {"is_altermagnet": false, "largest_spin_moment_within_a_sphere_μB": 0.34}, "ground_state": {"method": "r²SCAN", "program": "dft", "energy_above_hull_meV_per_atom": 0, "magnetic_order": "antiferromagnetic"}, "notes_on_the_results": {"notes": ["It isn't an altermagnet, since a translation takes one spin's atoms to the other's, which makes the two spins' bands the same at every k-point. None of the orders that were searched is one.", "The remaining notes are on the crystal's structure and ground state.", "Its volume ends 7% larger than in the measured structure from which it began, which is beyond the usual error.", "DFT often gives a metal weak moments that the real one lacks, so this one's may not be real.", "Spin–orbit coupling takes the ground state's density of states at the Fermi level from 1.49 to 1.94 per eV per atom. So large a change may come from a sharp peak, and is then unreliable.", "Spin–orbit coupling takes the ground state's largest spin moment from 0.35 to 0.24 μB."]}}